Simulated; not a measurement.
{"formula": "ZrTi6Mo2", "space_group": "P-3m1", "property": "plasma frequency and Fermi velocity", "method": {"name": "r²SCAN", "program": "The DFT code and BoltzTraP2 26.3.1", "known_error": "In our tests on 28 metals, its plasma frequencies missed the measured ones by 13% in the median and were mostly too high, most of all in the magnets Fe and FeSn, at 1.7 and 2.6 times the measured."}, "notes": ["BoltzTraP2 interpolated the bands from 1103 irreducible k-points. The sums over the Fermi surface are at 300 K, without spin–orbit coupling. The plasma frequency is Drude's, unscreened. All electrons are taken to have one mean free path λ, which isn't calculated. Correlations that make electrons heavier are left out.", "These are the figures of the magnetic order that is given, and can change much with that order."], "caution": "The crystal's structure or ground state is in some doubt; see the notes after the results.", "structure": {"cell": {"a": 4.604, "c": 8.512}, "sites": [["Zr", "1a", 0, 0, 0], ["Ti", "2c", 0, 0, 0.3419], ["Ti", "2d", "1/3", "2/3", 0.1579], ["Ti", "2d", "1/3", "2/3", 0.7718], ["Mo", "2d", "1/3", "2/3", 0.4549]], "relaxed_in": "r²SCAN", "starting_structure": "a calculated one from the Alexandria database"}, "values": {"plasma_frequency_eV": 2.85, "rms_fermi_velocity_1e5_m_per_s": 2.21, "resistivity_times_mean_free_path_1e-16_ohm_m2": 14.6, "lowest_plasma_frequency_eV": 2.21, "highest_plasma_frequency_eV": 3.12, "resistivity_times_mean_free_path_along_best_axis_1e-16_ohm_m2": 12.3, "resistivity_times_mean_free_path_along_worst_axis_1e-16_ohm_m2": 23.2, "spin_polarisation_of_current_percent": 7}, "ground_state": {"method": "r²SCAN", "program": "dft", "energy_above_hull_meV_per_atom": 80, "magnetic_order": "ferromagnetic", "kind_of_order_is_decided_in_this_method": false}, "notes_on_the_results": {"notes": ["The plasma frequency is 3.12 eV in the ab plane and 2.21 along c, with a root mean square of 2.85.", "The resistivity times λ is 12.3 × 10⁻¹⁶ Ω m² in the ab plane and 23.2 along c, with a harmonic mean of 14.6.", "The mean plasma frequency is 2.09 eV for the majority spin and 1.94 eV for the minority spin, which add in squares. In these sums the two spins have 0.58 and 0.52 states per eV and atom, with root-mean-square velocities of 2.23 and 2.19 × 10⁵ m/s. With one relaxation time, the current's spin polarisation is 7%, in favour of the majority spin.", "The remaining notes are on the crystal's structure and ground state.", "The magnetic order is undecided, since the lowest states are too close to rank with confidence. DFT often gives a metal weak moments that the real one lacks, so this one's may not be real."]}, "run_times": {"this_property": ["r²SCAN single point with band energies, 8 runs (9 atoms, 726 k-points, spin-polarised): from 17 s (bands at 69 k-points) to 34 s (bands at 551 k-points) on 16 vCPUs (AMD EPYC), summing to 3.5 min.", "BoltzTraP2, band interpolation and Boltzmann transport, 4 runs (9 atoms): from 7 s (17 bands, 69 irreducible k-points) to 15 s (19 bands, 1,103 irreducible k-points) on 4 vCPUs (AMD EPYC), summing to 38 s.", "Together these used 59 vCPU-minutes."]}}